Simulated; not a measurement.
{"formula": "CmClF2", "space_group": "Cmcm", "property": "band gap", "method": {"name": "HSE06, without phonons or spin–orbit coupling, but for the values that name the coupling", "program": "dft", "known_error": "We have no test on such magnets, and in our tests on four magnetic dioxides of actinides HSE06 missed the measured gap by 0.3 eV on average."}, "notes": ["The least direct gap is taken within one spin.", "HSE06's band edges were sought on its k-mesh, at points where the ground state's bands lie at or near their edges, and where its own levels pointed to a narrower gap. So a place that symmetry doesn't fix is usually taken from those bands, and is only rough.", "That is with the moments along c, and is only an estimate, since a magnet's band edges may be other states in the two methods.", "Coordinates of k are in the reciprocal axes of the conventional cell.", "The remaining notes are on the crystal's structure and ground state.", "Nearly all the compounds of Cm from which the hull is built are copies of like elements' compounds, so a missing competing phase is likelier than usual.", "r²SCAN can choose the wrong magnetic order, or give one to a crystal that really has none."], "caution": "The crystal's structure or ground state is in some doubt; see the notes after the results.", "structure": {"cell": {"a": 3.893, "b": 10, "c": 7.082}, "sites": [["Cm", "4c", 0, 0.237, 0.25], ["Cl", "4c", 0, 0.9525, 0.25], ["F", "8f", 0, 0.3213, 0.566]], "relaxed_in": "r²SCAN", "starting_structure": "a guess, made by putting other elements into another crystal's structure, with its cell estimated from like compounds, by learned potentials and a fit to DFT's volumes"}, "values": {"band_gap_eV": 6.36, "gap_type": "between opposite spins", "valence_top_at": "near k = (0.29, 0, 0)", "conduction_bottom_at": "Γ", "least_direct_gap_eV": 6.5, "least_direct_gap_at": "Γ", "band_gap_with_spin_orbit_eV": 5.63}, "ground_state": {"method": "r²SCAN", "program": "dft", "energy_above_hull_meV_per_atom": 0, "band_gap_eV": 4.32, "band_gap_with_spin_orbit_eV": 3.59, "magnetic_order": "ferromagnetic", "kind_of_order_is_decided_in_this_method": false}, "notes_on_the_results": {"notes": ["The valence top is in the majority spin, and the conduction bottom in the other.", "The gap with spin–orbit coupling is HSE06's, less the 0.73 eV that the coupling takes from the gap in r²SCAN on this structure.", "The remaining notes are on the crystal's structure and ground state.", "The magnetic order is undecided, since the lowest states are too close to rank with confidence.", "The gap depends on the order: in r²SCAN and on the same k-points, another state, with opposed spins and no net moment, has a gap that is 0.14 eV wider."]}, "run_times": {"this_property": ["HSE06 single point with band energies (8 atoms, 48 k-points, bands at 1 k-point, spin-polarised): 61 s on 16 vCPUs (Intel Xeon)."]}}